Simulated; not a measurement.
{"formula": "Cu2GeSe2S", "space_group": "Cmc2_1", "property": "band gap", "method": {"name": "HSE06, without phonons or spin–orbit coupling, but for the values that name the coupling", "program": "dft", "known_error": "In our tests on 80 compounds of Cu or Ag, HSE06 missed the measured gap by 0.35 eV on average, and was usually too narrow."}, "notes": ["The change that spin–orbit coupling makes to the gap is from HSE06 made self-consistent with it.", "Coordinates of k are in the reciprocal axes of the conventional cell."], "values": {"band_gap_eV": 0.97, "gap_type": "direct", "valence_top_at": "Γ", "conduction_bottom_at": "Γ", "least_direct_gap_eV": 0.97, "band_gap_with_spin_orbit_eV": 0.94, "valence_top_with_spin_orbit_at": "near k = (0.02, 0, 0)", "conduction_bottom_with_spin_orbit_at": "near k = (0.02, 0, 0)", "least_direct_gap_with_spin_orbit_eV": 0.94}, "structure": {"cell": {"a": 11.579, "b": 6.66, "c": 6.35}, "sites": [["Cu", "8b", 0.1546, 0.1738, 0], ["Ge", "4a", 0, 0.334, 0.4905], ["Se", "8b", 0.1682, 0.169, 0.3766], ["S", "4a", 0, 0.3364, 0.8669]], "relaxed_in": "r²SCAN", "starting_structure": "a calculated one from the Alexandria database"}, "ground_state": {"method": "r²SCAN", "program": "dft", "energy_above_hull_meV_per_atom": 34, "band_gap_eV": 0.3, "magnetic_order": "none"}, "run_times": {"this_property": ["HSE06 single point with band energies, 2 runs (12 atoms): 56 s (64 k-points, bands at 3 k-points) and 57 s (36 k-points, bands at 5 k-points) on 16 vCPUs.", "HSE06 single point, 2 runs (12 atoms): 20 s (36 k-points) and 37 s (64 k-points) on 16 vCPUs.", "r²SCAN+SOC single point with band energies (12 atoms, 60 k-points, with a search for the band edges over many further k-points): 27 s on 16 vCPUs (Intel Xeon).", "HSE06+SOC single point with band energies, 4 runs (12 atoms, 36 k-points): from 64 s (bands at 1 k-point) to 3.5 min (bands at 10 k-points) on 32 vCPUs (AMD EPYC), summing to 8.4 min.", "Together these used 5.4 vCPU-hours."]}}